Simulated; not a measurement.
{"series": "H₂ molecules in amorphous In–Zn oxide (In:Zn = 1:5)", "what_changes": "the site", "about": "These values are gathered from the members' own records, and the series may have further members that aren't given here. A pair of members is compared in the methods that have both. The methods disagree on it if two put it in opposite orders, each by more than any stated margin, and it's otherwise too close to tell if one is within that margin. Signs are counted likewise. A percentage is null where the mean size is within the margin. Agreement between methods doesn't show that they're right.", "quantities": [{"quantity": "the formation energy at charge 0, where H₂ splits as it settles, in eV", "methods_and_checks": ["Plane-wave PAW DFT, in periodic amorphous cells of about 72 metal atoms that a learned potential quenched and r²SCAN relaxed. r²SCAN found the structures, and the hybrids are single points there. DD-PBE0 has 1/ε∞ of exact exchange, and HISS is a double range-separated hybrid. \"HSE06, relaxed\" is no single point, but has each structure converged again in HSE06. At each charge DFT relaxed starting structures about the site, and for a full shell that stayed there a learned potential proposed more. The lowest form at the site was taken, which needn't be the lowest in the cell. Where hops were searched, it then settled, step by step, into any lower minimum that it reaches with its electrons kept, either over less than 0.2 eV or, if that minimum is no hop away, by a way no higher than its lowest hop. Values are for the settled form unless they say otherwise. Only intact H₂ was searched, and a split pair may lie lower. Its turning is treated as a harmonic vibration, which is crude in a wide void. A formation energy has the Fermi level at the conduction edge, counts O from ½O₂ and H from ½H₂ at rest, and has Kumagai and Oba's correction for a charge's images. A level (q/q′) is the Fermi level at which those charges tie. Levels are counted from the same method's conduction edge in the perfect cell, with its atoms at rest, so a negative one is in the gap and a positive one in the band. A site that has no such form, as one that traps nothing, has no value. From each method's conduction edge, 29 levels lay on average 0.57 eV higher in r²SCAN than in the RPA with G₀W₀'s edge, and 0.40 higher in HSE06 (19 and 14% of G₀W₀'s gap). DD-PBE0's and HISS's differed from the RPA's by 2 and 5% of it (root mean squares), though their gaps are 17% wider. In a larger sample r²SCAN's offset from the RPA was about 60% greater in Ga₂O₃ than in In-rich films, and HSE06's 35% (from seven and eight levels), so both probably understate a fall in levels with Ga. Shallow forms may ionise in a larger cell, and are commonest in films with little Ga. We found no measured energy of H₂ in such a film, so that is unchecked. In crystalline ZnO, r²SCAN's harmonic H–H stretch was 1.4% under the one that measured lines imply."], "members": [{"member": "cell 1, site 123", "r²SCAN": -0.56, "HSE06": -0.59, "DD-PBE0": -0.61, "HISS": -0.81, "HSE06, relaxed": -0.59}, {"member": "cell 6, site 131", "r²SCAN": -0.63, "HSE06": -0.61, "DD-PBE0": -0.63, "HISS": -0.79, "HSE06, relaxed": -0.61}], "agreement": {"margin": 0.05, "all methods": {"on_each_member's_sign": {"agree": 2, "disagree": 0}, "on_each_pair's_order": {"agree": 0, "disagree": 0, "too_close_to_tell": 1}}, "HSE06 against r²SCAN": {"on_each_member's_sign": {"agree": 2, "disagree": 0}, "on_each_pair's_order": {"agree": 0, "disagree": 0, "too_close_to_tell": 1}, "mean_difference": -0.005, "mean_absolute_difference_as_percent_of_the_mean_size": 4.2, "mean_absolute_difference_in_changes_between_members_as_percent_of_their_mean_size": 71.4}, "DD-PBE0 against r²SCAN": {"on_each_member's_sign": {"agree": 2, "disagree": 0}, "on_each_pair's_order": {"agree": 0, "disagree": 0, "too_close_to_tell": 1}, "mean_difference": -0.025, "mean_absolute_difference_as_percent_of_the_mean_size": 4.2, "mean_absolute_difference_in_changes_between_members_as_percent_of_their_mean_size": 71.4}, "HISS against r²SCAN": {"on_each_member's_sign": {"agree": 2, "disagree": 0}, "on_each_pair's_order": {"agree": 0, "disagree": 0, "too_close_to_tell": 1}, "mean_difference": -0.205, "mean_absolute_difference_as_percent_of_the_mean_size": 34.5, "mean_absolute_difference_in_changes_between_members_as_percent_of_their_mean_size": 128.6}, "HSE06, relaxed against r²SCAN": {"on_each_member's_sign": {"agree": 2, "disagree": 0}, "on_each_pair's_order": {"agree": 0, "disagree": 0, "too_close_to_tell": 1}, "mean_difference": -0.005, "mean_absolute_difference_as_percent_of_the_mean_size": 4.2, "mean_absolute_difference_in_changes_between_members_as_percent_of_their_mean_size": 71.4}}}, {"quantity": "the barrier of the lowest hop found at charge 0 (the proton moves to another O), in eV", "methods_and_checks": ["Plane-wave PAW DFT, in periodic amorphous cells of about 72 metal atoms that a learned potential quenched and r²SCAN relaxed. r²SCAN found the structures, and the hybrids are single points there. DD-PBE0 has 1/ε∞ of exact exchange, and HISS is a double range-separated hybrid. \"HSE06, relaxed\" is no single point, but has each structure converged again in HSE06. At each charge DFT relaxed starting structures about the site, and for a full shell that stayed there a learned potential proposed more. The lowest form at the site was taken, which needn't be the lowest in the cell. Where hops were searched, it then settled, step by step, into any lower minimum that it reaches with its electrons kept, either over less than 0.2 eV or, if that minimum is no hop away, by a way no higher than its lowest hop. Values are for the settled form unless they say otherwise. Only intact H₂ was searched, and a split pair may lie lower. Its turning is treated as a harmonic vibration, which is crude in a wide void. A hop moves an O or H by over 1.5 Å to another site, or changes what an H is bonded to. It keeps any trapped electrons at every minimum and saddle on its way, and in r²SCAN has a barrier back of at least 0.15 eV. Its barrier is r²SCAN's highest saddle over the start, with no zero-point energy or correction for images. Where it has several, those within 0.1 eV of that one were tested too, and some lower ones, as where its prefactor is large. Its rate adds the waiting time over any of them that lengthens the wait by a quarter or more in some method. An untested one may still be the slowest. A rate is along that one way, and counts no time in any minimum but the start. A hop's end may fall further. A single hop may be undone, so these aren't the activation energies of diffusion. A hop is a site's lowest of its sort in r²SCAN, even where the defect would sooner ionise. A site has no value where none of that sort was converged, and may have none where its search suggests a lower one, so those that have one needn't be typical. Nor has it one in a method in which the hop is shallow, with a filled level at its start or a counted saddle over the conduction edge or within 0.3 eV of it. Against the RPA at the same structures, 36 barriers of defects with H were on average 12% lower in r²SCAN, and 7 to 8% in HSE06 and DD-PBE0, while HISS's scattered by 12%. For 24 of bare vacancies, the root mean square difference was 5% in HSE06 and DD-PBE0, 10% in r²SCAN and 14% in HISS. Converged again in cells eight times as large, in r²SCAN at the lower cutoff, 61 barriers moved by 0.10 eV (root mean square; 12% of their mean), and most where the defect rearranges the film widely. Nine more had saddles whose filled level lay over r²SCAN's conduction edge or within 0.3 eV of it, and at least four of those ionised. Even with their electrons kept at the defect, the nine fell by 25% on average (17% in HSE06 at those structures), and two by over 75%. We found no measured barrier or rate that is known to be this defect's, so these values are unchecked. Models of films' anneals and transistors' drift that were built on like calculations have missed their tests against measurements."], "members": [{"member": "cell 1, site 123", "r²SCAN": 0.84, "HSE06": 0.96, "DD-PBE0": 0.97, "HISS": 1.13, "HSE06, relaxed": 0.96}, {"member": "cell 6, site 131", "r²SCAN": 0.54, "HSE06": 0.56, "DD-PBE0": 0.56, "HISS": 0.55, "HSE06, relaxed": 0.55}], "agreement": {"margin": 0.05, "all methods": {"on_each_member's_sign": {"agree": 2, "disagree": 0}, "on_each_pair's_order": {"agree": 1, "disagree": 0}}, "HSE06 against r²SCAN": {"on_each_member's_sign": {"agree": 2, "disagree": 0}, "on_each_pair's_order": {"agree": 1, "disagree": 0}, "mean_difference": 0.07, "mean_absolute_difference_as_percent_of_the_mean_size": 10.1, "mean_absolute_difference_in_changes_between_members_as_percent_of_their_mean_size": 33.3}, "DD-PBE0 against r²SCAN": {"on_each_member's_sign": {"agree": 2, "disagree": 0}, "on_each_pair's_order": {"agree": 1, "disagree": 0}, "mean_difference": 0.075, "mean_absolute_difference_as_percent_of_the_mean_size": 10.9, "mean_absolute_difference_in_changes_between_members_as_percent_of_their_mean_size": 36.7}, "HISS against r²SCAN": {"on_each_member's_sign": {"agree": 2, "disagree": 0}, "on_each_pair's_order": {"agree": 1, "disagree": 0}, "mean_difference": 0.15, "mean_absolute_difference_as_percent_of_the_mean_size": 21.7, "mean_absolute_difference_in_changes_between_members_as_percent_of_their_mean_size": 93.3}, "HSE06, relaxed against r²SCAN": {"on_each_member's_sign": {"agree": 2, "disagree": 0}, "on_each_pair's_order": {"agree": 1, "disagree": 0}, "mean_difference": 0.065, "mean_absolute_difference_as_percent_of_the_mean_size": 9.4, "mean_absolute_difference_in_changes_between_members_as_percent_of_their_mean_size": 36.7}}}, {"quantity": "the barrier of the lowest hop found at charge 0 (from one H on metal and a hydroxyl to H₂), in eV", "methods_and_checks": ["Plane-wave PAW DFT, in periodic amorphous cells of about 72 metal atoms that a learned potential quenched and r²SCAN relaxed. r²SCAN found the structures, and the hybrids are single points there. DD-PBE0 has 1/ε∞ of exact exchange, and HISS is a double range-separated hybrid. \"HSE06, relaxed\" is no single point, but has each structure converged again in HSE06. At each charge DFT relaxed starting structures about the site, and for a full shell that stayed there a learned potential proposed more. The lowest form at the site was taken, which needn't be the lowest in the cell. Where hops were searched, it then settled, step by step, into any lower minimum that it reaches with its electrons kept, either over less than 0.2 eV or, if that minimum is no hop away, by a way no higher than its lowest hop. Values are for the settled form unless they say otherwise. Only intact H₂ was searched, and a split pair may lie lower. Its turning is treated as a harmonic vibration, which is crude in a wide void. A hop moves an O or H by over 1.5 Å to another site, or changes what an H is bonded to. It keeps any trapped electrons at every minimum and saddle on its way, and in r²SCAN has a barrier back of at least 0.15 eV. Its barrier is r²SCAN's highest saddle over the start, with no zero-point energy or correction for images. Where it has several, those within 0.1 eV of that one were tested too, and some lower ones, as where its prefactor is large. Its rate adds the waiting time over any of them that lengthens the wait by a quarter or more in some method. An untested one may still be the slowest. A rate is along that one way, and counts no time in any minimum but the start. A hop's end may fall further. A single hop may be undone, so these aren't the activation energies of diffusion. A hop is a site's lowest of its sort in r²SCAN, even where the defect would sooner ionise. A site has no value where none of that sort was converged, and may have none where its search suggests a lower one, so those that have one needn't be typical. Nor has it one in a method in which the hop is shallow, with a filled level at its start or a counted saddle over the conduction edge or within 0.3 eV of it. Against the RPA at the same structures, 36 barriers of defects with H were on average 12% lower in r²SCAN, and 7 to 8% in HSE06 and DD-PBE0, while HISS's scattered by 12%. For 24 of bare vacancies, the root mean square difference was 5% in HSE06 and DD-PBE0, 10% in r²SCAN and 14% in HISS. Converged again in cells eight times as large, in r²SCAN at the lower cutoff, 61 barriers moved by 0.10 eV (root mean square; 12% of their mean), and most where the defect rearranges the film widely. Nine more had saddles whose filled level lay over r²SCAN's conduction edge or within 0.3 eV of it, and at least four of those ionised. Even with their electrons kept at the defect, the nine fell by 25% on average (17% in HSE06 at those structures), and two by over 75%. We found no measured barrier or rate that is known to be this defect's, so these values are unchecked. Models of films' anneals and transistors' drift that were built on like calculations have missed their tests against measurements."], "members": [{"member": "cell 1, site 123", "r²SCAN": 1.67, "HSE06": 1.8, "DD-PBE0": 1.81, "HISS": 1.95, "HSE06, relaxed": 1.8}, {"member": "cell 6, site 131", "r²SCAN": 1.77, "HSE06": 1.88, "DD-PBE0": 1.88, "HISS": 1.96, "HSE06, relaxed": 1.89}], "agreement": {"margin": 0.05, "all methods": {"on_each_member's_sign": {"agree": 2, "disagree": 0}, "on_each_pair's_order": {"agree": 0, "disagree": 0, "too_close_to_tell": 1}}, "HSE06 against r²SCAN": {"on_each_member's_sign": {"agree": 2, "disagree": 0}, "on_each_pair's_order": {"agree": 1, "disagree": 0}, "mean_difference": 0.12, "mean_absolute_difference_as_percent_of_the_mean_size": 7.0, "mean_absolute_difference_in_changes_between_members_as_percent_of_their_mean_size": 20.0}, "DD-PBE0 against r²SCAN": {"on_each_member's_sign": {"agree": 2, "disagree": 0}, "on_each_pair's_order": {"agree": 1, "disagree": 0}, "mean_difference": 0.125, "mean_absolute_difference_as_percent_of_the_mean_size": 7.3, "mean_absolute_difference_in_changes_between_members_as_percent_of_their_mean_size": 30.0}, "HISS against r²SCAN": {"on_each_member's_sign": {"agree": 2, "disagree": 0}, "on_each_pair's_order": {"agree": 0, "disagree": 0, "too_close_to_tell": 1}, "mean_difference": 0.235, "mean_absolute_difference_as_percent_of_the_mean_size": 13.7, "mean_absolute_difference_in_changes_between_members_as_percent_of_their_mean_size": 90.0}, "HSE06, relaxed against r²SCAN": {"on_each_member's_sign": {"agree": 2, "disagree": 0}, "on_each_pair's_order": {"agree": 1, "disagree": 0}, "mean_difference": 0.125, "mean_absolute_difference_as_percent_of_the_mean_size": 7.3, "mean_absolute_difference_in_changes_between_members_as_percent_of_their_mean_size": 10.0}}}, {"quantity": "the formation energy at charge 0, where H₂ stays whole, in eV", "methods_and_checks": ["Plane-wave PAW DFT, in periodic amorphous cells of about 72 metal atoms that a learned potential quenched and r²SCAN relaxed. r²SCAN found the structures, and the hybrids are single points there. DD-PBE0 has 1/ε∞ of exact exchange, and HISS is a double range-separated hybrid. \"HSE06, relaxed\" is no single point, but has each structure converged again in HSE06. At each charge DFT relaxed starting structures about the site, and for a full shell that stayed there a learned potential proposed more. The lowest form at the site was taken, which needn't be the lowest in the cell. Where hops were searched, it then settled, step by step, into any lower minimum that it reaches with its electrons kept, either over less than 0.2 eV or, if that minimum is no hop away, by a way no higher than its lowest hop. Values are for the settled form unless they say otherwise. Only intact H₂ was searched, and a split pair may lie lower. Its turning is treated as a harmonic vibration, which is crude in a wide void. A formation energy has the Fermi level at the conduction edge, counts O from ½O₂ and H from ½H₂ at rest, and has Kumagai and Oba's correction for a charge's images. A level (q/q′) is the Fermi level at which those charges tie. Levels are counted from the same method's conduction edge in the perfect cell, with its atoms at rest, so a negative one is in the gap and a positive one in the band. A site that has no such form, as one that traps nothing, has no value. From each method's conduction edge, 29 levels lay on average 0.57 eV higher in r²SCAN than in the RPA with G₀W₀'s edge, and 0.40 higher in HSE06 (19 and 14% of G₀W₀'s gap). DD-PBE0's and HISS's differed from the RPA's by 2 and 5% of it (root mean squares), though their gaps are 17% wider. In a larger sample r²SCAN's offset from the RPA was about 60% greater in Ga₂O₃ than in In-rich films, and HSE06's 35% (from seven and eight levels), so both probably understate a fall in levels with Ga. Shallow forms may ionise in a larger cell, and are commonest in films with little Ga. We found no measured energy of H₂ in such a film, so that is unchecked. In crystalline ZnO, r²SCAN's harmonic H–H stretch was 1.4% under the one that measured lines imply."], "members": [{"member": "cell 2, site 92", "r²SCAN": 0.48, "HSE06": 0.59, "DD-PBE0": 0.58, "HISS": 0.52, "HSE06, relaxed": 0.6}, {"member": "cell 3, site 132", "r²SCAN": 0.48, "HSE06": 0.56, "DD-PBE0": 0.55, "HISS": 0.41, "HSE06, relaxed": 0.56}, {"member": "cell 4, site 77", "r²SCAN": 0.39, "HSE06": 0.52, "DD-PBE0": 0.51, "HISS": 0.45, "HSE06, relaxed": 0.52}, {"member": "cell 5, site 116", "r²SCAN": 0.34, "HSE06": 0.47, "DD-PBE0": 0.46, "HISS": 0.4, "HSE06, relaxed": 0.47}], "agreement": {"margin": 0.05, "all methods": {"on_each_member's_sign": {"agree": 4, "disagree": 0}, "on_each_pair's_order": {"agree": 2, "disagree": 0, "too_close_to_tell": 4}}, "HSE06 against r²SCAN": {"on_each_member's_sign": {"agree": 4, "disagree": 0}, "on_each_pair's_order": {"agree": 3, "disagree": 0, "too_close_to_tell": 3}, "mean_difference": 0.113, "mean_absolute_difference_as_percent_of_the_mean_size": 26.6, "mean_absolute_difference_in_changes_between_members_as_percent_of_their_mean_size": 33.3}, "DD-PBE0 against r²SCAN": {"on_each_member's_sign": {"agree": 4, "disagree": 0}, "on_each_pair's_order": {"agree": 3, "disagree": 0, "too_close_to_tell": 3}, "mean_difference": 0.103, "mean_absolute_difference_as_percent_of_the_mean_size": 24.3, "mean_absolute_difference_in_changes_between_members_as_percent_of_their_mean_size": 33.3}, "HISS against r²SCAN": {"on_each_member's_sign": {"agree": 4, "disagree": 0}, "on_each_pair's_order": {"agree": 2, "disagree": 0, "too_close_to_tell": 4}, "mean_difference": 0.0225, "mean_absolute_difference_as_percent_of_the_mean_size": 13.6, "mean_absolute_difference_in_changes_between_members_as_percent_of_their_mean_size": 80.4}, "HSE06, relaxed against r²SCAN": {"on_each_member's_sign": {"agree": 4, "disagree": 0}, "on_each_pair's_order": {"agree": 3, "disagree": 0, "too_close_to_tell": 3}, "mean_difference": 0.115, "mean_absolute_difference_as_percent_of_the_mean_size": 27.2, "mean_absolute_difference_in_changes_between_members_as_percent_of_their_mean_size": 31.4}}}, {"quantity": "the barrier of the lowest hop found at charge 0 (from H₂ to one H on metal and a hydroxyl), in eV", "methods_and_checks": ["Plane-wave PAW DFT, in periodic amorphous cells of about 72 metal atoms that a learned potential quenched and r²SCAN relaxed. r²SCAN found the structures, and the hybrids are single points there. DD-PBE0 has 1/ε∞ of exact exchange, and HISS is a double range-separated hybrid. \"HSE06, relaxed\" is no single point, but has each structure converged again in HSE06. At each charge DFT relaxed starting structures about the site, and for a full shell that stayed there a learned potential proposed more. The lowest form at the site was taken, which needn't be the lowest in the cell. Where hops were searched, it then settled, step by step, into any lower minimum that it reaches with its electrons kept, either over less than 0.2 eV or, if that minimum is no hop away, by a way no higher than its lowest hop. Values are for the settled form unless they say otherwise. Only intact H₂ was searched, and a split pair may lie lower. Its turning is treated as a harmonic vibration, which is crude in a wide void. A hop moves an O or H by over 1.5 Å to another site, or changes what an H is bonded to. It keeps any trapped electrons at every minimum and saddle on its way, and in r²SCAN has a barrier back of at least 0.15 eV. Its barrier is r²SCAN's highest saddle over the start, with no zero-point energy or correction for images. Where it has several, those within 0.1 eV of that one were tested too, and some lower ones, as where its prefactor is large. Its rate adds the waiting time over any of them that lengthens the wait by a quarter or more in some method. An untested one may still be the slowest. A rate is along that one way, and counts no time in any minimum but the start. A hop's end may fall further. A single hop may be undone, so these aren't the activation energies of diffusion. A hop is a site's lowest of its sort in r²SCAN, even where the defect would sooner ionise. A site has no value where none of that sort was converged, and may have none where its search suggests a lower one, so those that have one needn't be typical. Nor has it one in a method in which the hop is shallow, with a filled level at its start or a counted saddle over the conduction edge or within 0.3 eV of it. Against the RPA at the same structures, 36 barriers of defects with H were on average 12% lower in r²SCAN, and 7 to 8% in HSE06 and DD-PBE0, while HISS's scattered by 12%. For 24 of bare vacancies, the root mean square difference was 5% in HSE06 and DD-PBE0, 10% in r²SCAN and 14% in HISS. Converged again in cells eight times as large, in r²SCAN at the lower cutoff, 61 barriers moved by 0.10 eV (root mean square; 12% of their mean), and most where the defect rearranges the film widely. Nine more had saddles whose filled level lay over r²SCAN's conduction edge or within 0.3 eV of it, and at least four of those ionised. Even with their electrons kept at the defect, the nine fell by 25% on average (17% in HSE06 at those structures), and two by over 75%. We found no measured barrier or rate that is known to be this defect's, so these values are unchecked. Models of films' anneals and transistors' drift that were built on like calculations have missed their tests against measurements."], "members": [{"member": "cell 2, site 92", "r²SCAN": 0.5, "HSE06": 0.48, "DD-PBE0": 0.48, "HISS": 0.49, "HSE06, relaxed": 0.47}, {"member": "cell 3, site 132", "r²SCAN": 0.62, "HSE06": 0.65, "DD-PBE0": 0.66, "HISS": 0.77, "HSE06, relaxed": 0.65}, {"member": "cell 4, site 77", "r²SCAN": 0.23, "HSE06": 0.15, "DD-PBE0": 0.15, "HISS": -0.01, "HSE06, relaxed": 0.16}, {"member": "cell 5, site 116", "r²SCAN": 0.59, "HSE06": 0.57, "DD-PBE0": 0.58, "HISS": 0.68, "HSE06, relaxed": 0.57}], "agreement": {"margin": 0.05, "all methods": {"on_each_member's_sign": {"agree": 3, "disagree": 0, "too_close_to_tell": 1}, "on_each_pair's_order": {"agree": 5, "disagree": 0, "too_close_to_tell": 1}}, "HSE06 against r²SCAN": {"on_each_member's_sign": {"agree": 4, "disagree": 0}, "on_each_pair's_order": {"agree": 5, "disagree": 0, "too_close_to_tell": 1}, "mean_difference": -0.0225, "mean_absolute_difference_as_percent_of_the_mean_size": 7.7, "mean_absolute_difference_in_changes_between_members_as_percent_of_their_mean_size": 26.2}, "DD-PBE0 against r²SCAN": {"on_each_member's_sign": {"agree": 4, "disagree": 0}, "on_each_pair's_order": {"agree": 5, "disagree": 0, "too_close_to_tell": 1}, "mean_difference": -0.0175, "mean_absolute_difference_as_percent_of_the_mean_size": 7.7, "mean_absolute_difference_in_changes_between_members_as_percent_of_their_mean_size": 29.4}, "HISS against r²SCAN": {"on_each_member's_sign": {"agree": 3, "disagree": 0, "too_close_to_tell": 1}, "on_each_pair's_order": {"agree": 5, "disagree": 0, "too_close_to_tell": 1}, "mean_difference": -0.0025, "mean_absolute_difference_as_percent_of_the_mean_size": 25.3, "mean_absolute_difference_in_changes_between_members_as_percent_of_their_mean_size": 100.8}, "HSE06, relaxed against r²SCAN": {"on_each_member's_sign": {"agree": 4, "disagree": 0}, "on_each_pair's_order": {"agree": 5, "disagree": 0, "too_close_to_tell": 1}, "mean_difference": -0.0225, "mean_absolute_difference_as_percent_of_the_mean_size": 7.7, "mean_absolute_difference_in_changes_between_members_as_percent_of_their_mean_size": 24.6}}}, {"quantity": "the barrier of the lowest hop found at charge 0 (H₂ moves to another place), in eV", "methods_and_checks": ["Plane-wave PAW DFT, in periodic amorphous cells of about 72 metal atoms that a learned potential quenched and r²SCAN relaxed. r²SCAN found the structures, and the hybrids are single points there. DD-PBE0 has 1/ε∞ of exact exchange, and HISS is a double range-separated hybrid. \"HSE06, relaxed\" is no single point, but has each structure converged again in HSE06. At each charge DFT relaxed starting structures about the site, and for a full shell that stayed there a learned potential proposed more. The lowest form at the site was taken, which needn't be the lowest in the cell. Where hops were searched, it then settled, step by step, into any lower minimum that it reaches with its electrons kept, either over less than 0.2 eV or, if that minimum is no hop away, by a way no higher than its lowest hop. Values are for the settled form unless they say otherwise. Only intact H₂ was searched, and a split pair may lie lower. Its turning is treated as a harmonic vibration, which is crude in a wide void. A hop moves an O or H by over 1.5 Å to another site, or changes what an H is bonded to. It keeps any trapped electrons at every minimum and saddle on its way, and in r²SCAN has a barrier back of at least 0.15 eV. Its barrier is r²SCAN's highest saddle over the start, with no zero-point energy or correction for images. Where it has several, those within 0.1 eV of that one were tested too, and some lower ones, as where its prefactor is large. Its rate adds the waiting time over any of them that lengthens the wait by a quarter or more in some method. An untested one may still be the slowest. A rate is along that one way, and counts no time in any minimum but the start. A hop's end may fall further. A single hop may be undone, so these aren't the activation energies of diffusion. A hop is a site's lowest of its sort in r²SCAN, even where the defect would sooner ionise. A site has no value where none of that sort was converged, and may have none where its search suggests a lower one, so those that have one needn't be typical. Nor has it one in a method in which the hop is shallow, with a filled level at its start or a counted saddle over the conduction edge or within 0.3 eV of it. Against the RPA at the same structures, 36 barriers of defects with H were on average 12% lower in r²SCAN, and 7 to 8% in HSE06 and DD-PBE0, while HISS's scattered by 12%. For 24 of bare vacancies, the root mean square difference was 5% in HSE06 and DD-PBE0, 10% in r²SCAN and 14% in HISS. Converged again in cells eight times as large, in r²SCAN at the lower cutoff, 61 barriers moved by 0.10 eV (root mean square; 12% of their mean), and most where the defect rearranges the film widely. Nine more had saddles whose filled level lay over r²SCAN's conduction edge or within 0.3 eV of it, and at least four of those ionised. Even with their electrons kept at the defect, the nine fell by 25% on average (17% in HSE06 at those structures), and two by over 75%. We found no measured barrier or rate that is known to be this defect's, so these values are unchecked. Models of films' anneals and transistors' drift that were built on like calculations have missed their tests against measurements."], "members": [{"member": "cell 2, site 92", "r²SCAN": 0.76, "HSE06": 0.76, "DD-PBE0": 0.77, "HISS": 0.8, "HSE06, relaxed": 0.76}, {"member": "cell 3, site 132", "r²SCAN": 0.87, "HSE06": 0.85, "DD-PBE0": 0.86, "HISS": 0.86, "HSE06, relaxed": 0.86}, {"member": "cell 4, site 77", "r²SCAN": 0.57, "HSE06": 0.53, "DD-PBE0": 0.53, "HISS": 0.53, "HSE06, relaxed": 0.54}, {"member": "cell 5, site 116", "r²SCAN": 0.63, "HSE06": 0.59, "DD-PBE0": 0.6, "HISS": 0.6, "HSE06, relaxed": 0.59}], "agreement": {"margin": 0.05, "all methods": {"on_each_member's_sign": {"agree": 4, "disagree": 0}, "on_each_pair's_order": {"agree": 5, "disagree": 0, "too_close_to_tell": 1}}, "HSE06 against r²SCAN": {"on_each_member's_sign": {"agree": 4, "disagree": 0}, "on_each_pair's_order": {"agree": 6, "disagree": 0}, "mean_difference": -0.025, "mean_absolute_difference_as_percent_of_the_mean_size": 3.5, "mean_absolute_difference_in_changes_between_members_as_percent_of_their_mean_size": 13.6}, "DD-PBE0 against r²SCAN": {"on_each_member's_sign": {"agree": 4, "disagree": 0}, "on_each_pair's_order": {"agree": 6, "disagree": 0}, "mean_difference": -0.0175, "mean_absolute_difference_as_percent_of_the_mean_size": 3.2, "mean_absolute_difference_in_changes_between_members_as_percent_of_their_mean_size": 16.5}, "HISS against r²SCAN": {"on_each_member's_sign": {"agree": 4, "disagree": 0}, "on_each_pair's_order": {"agree": 6, "disagree": 0}, "mean_difference": -0.01, "mean_absolute_difference_as_percent_of_the_mean_size": 4.2, "mean_absolute_difference_in_changes_between_members_as_percent_of_their_mean_size": 25.2}, "HSE06, relaxed against r²SCAN": {"on_each_member's_sign": {"agree": 4, "disagree": 0}, "on_each_pair's_order": {"agree": 5, "disagree": 0, "too_close_to_tell": 1}, "mean_difference": -0.02, "mean_absolute_difference_as_percent_of_the_mean_size": 2.8, "mean_absolute_difference_in_changes_between_members_as_percent_of_their_mean_size": 13.6}}}]}